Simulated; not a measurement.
{"formula": "BaPt(CN)4·4H2O", "space_group": "C2/c", "property": "band gap", "method": {"name": "HSE06, without phonons or spin–orbit coupling, but for the values that name the coupling", "program": "dft", "known_error": "We have no test on such crystals, and in our tests on nine compounds of Pd, Pt or Ir without moments, none an oxide, fluoride or chloride, HSE06 missed the measured gap by 0.3 eV on average, either way."}, "notes": ["The change that spin–orbit coupling makes to the gap is from HSE06 made self-consistent with it."], "structure": {"cell": {"a": 12.199, "b": 13.808, "c": 6.329, "beta": 108.53}, "sites": [["Ba", "4e", 0, 0.3671, 0.25], ["Pt", "4a", 0, 0, 0], ["C", "8f", 0.0693, 0.1306, 0.0433], ["C", "8f", 0.1543, 0.0623, 0.5819], ["O", "8f", 0.097, 0.4531, 0.9442], ["O", "8f", 0.1383, 0.3107, 0.6825], ["N", "8f", 0.1066, 0.209, 0.0684], ["N", "8f", 0.2438, 0.1005, 0.6273], ["H", "8f", 0.1128, 0.406, 0.8405], ["H", "8f", 0.1256, 0.2605, 0.7803], ["H", "8f", 0.1716, 0.46, 0.0588], ["H", "8f", 0.2208, 0.3069, 0.7047]], "relaxed_in": "r²SCAN+rVV10", "starting_structure": "a calculated one from the Open Quantum Materials Database"}, "values": {"band_gap_eV": 2.02, "gap_type": "direct", "valence_top_at": "Γ", "conduction_bottom_at": "Γ", "least_direct_gap_eV": 2.02, "band_gap_with_spin_orbit_eV": 1.89, "least_direct_gap_with_spin_orbit_eV": 1.89}, "ground_state": {"method": "r²SCAN+rVV10", "program": "dft", "energy_above_hull_meV_per_atom": 151, "band_gap_eV": 1.36, "band_gap_with_spin_orbit_eV": 1.25, "magnetic_order": "none"}, "run_times": {"this_property": ["HSE06 single point with band energies (44 atoms, 36 k-points, bands at 2 k-points): 98 s on 32 vCPUs (Intel Xeon).", "HSE06 single point (44 atoms, 12 k-points): 17 s on 16 vCPUs (AMD EPYC).", "HSE06+SOC single point (44 atoms, 12 k-points): 2.1 min on 16 vCPUs (AMD EPYC).", "Together these used 91 vCPU-minutes."]}}